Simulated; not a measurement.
{"formula": "KBi4F13", "space_group": "I-4", "property": "point defect", "of": {"defect": "K on Bi's site"}, "method": {"name": "HSE06 supercell at one k-point, with the atoms held where r²SCAN left them after a search in PBEsol, and corrected for its size", "program": "VASP 6.6.1, with our DFT code for the band gap and the permittivities, and pydefect 0.10.1 for the correction", "known_error": "This sort of defect wasn't checked systematically, but donors' levels deeper than 0.1 eV were 0.3 eV from measured ones on average, and anion vacancies' 0.5 eV; it binds localised holes less deeply than our study in r²SCAN, by up to 2 eV in the widest gaps."}, "notes": ["Charges from 0 to −2 were calculated, in a supercell of 72 atoms whose images lie 11.1 Å apart. There, at one mean-value k-point, away from Γ, VASP relaxed ten defect structures with PBEsol, and then, with r²SCAN, the best at each charge that the defect held. A relaxation stops, often at its first step in the second functional, once it is predicted to gain under 4 meV more in the first or 8 meV in the second, and that gain is counted. One that runs out of steps may have up to 50 meV left. The size correction (after Kumagai and Oba) uses a static permittivity of 19 to 31 by axis.", "Only the nearest neighbours are listed, so longer bonds may be left out.", "In such a compound of Bi, HSE06's gap may be too wide as well as too narrow, and the levels' depths err with it.", "The remaining notes are on the crystal's structure and ground state.", "Without spin–orbit coupling, the gap in r²SCAN of a compound of Pb, Bi or Po can be far wider than the real one, as it is in PbTe and Bi₂Te₃.", "With spin–orbit coupling a gap in r²SCAN is usually too narrow, so it needn't be nearer the real one than the gap without."], "values": {"host_band_gap_eV": 6.61, "stable_charges": [0, -1, -2], "further_charges_may_be_stable": true, "transition_levels": [{"charges": "0/-1", "above_valence_band_eV": null, "below_conduction_band_eV": null}, {"charges": "-1/-2", "above_valence_band_eV": 0.86, "below_conduction_band_eV": 5.75}]}, "structure": {"cell": {"a": 9.131, "c": 6.227}, "sites": [["K", "2a", 0, 0, 0], ["Bi", "8g", 0.0552, 0.2998, 0.5072], ["F", "2c", 0, 0.5, 0.25], ["F", "8g", 0.0636, 0.3579, 0.893], ["F", "8g", 0.0879, 0.8561, 0.6723], ["F", "8g", 0.118, 0.7664, 0.2759]], "relaxed_in": "r²SCAN", "starting_structure": "a guess, made by putting other elements into another crystal's structure, and relaxing or resizing it with learned potentials"}, "ground_state": {"method": "r²SCAN", "program": "our DFT code", "energy_above_hull_meV_per_atom": 0, "magnetic_order": "none"}, "notes_on_the_results": {"notes": ["VASP then ran HSE06 on three of the defect's structures and on the perfect cell, with the atoms held. Those are the states that were stable in r²SCAN or might become so, and the hybrid hasn't tested any other charge. The valence-band top is the perfect cell's highest level, moved by r²SCAN's step from its k-point to the true top, and the gap of 6.6 eV is HSE06's by our DFT code. These values leave out spin–orbit coupling, which narrows the ground state's gap by 0.80 eV.", "As the Fermi level rises through the gap, the defect's charge goes from 0 to −1, then −2. (0/−1) isn't settled: at a charge of 0, a further hole may well be held like the one before it, but this method can't show by how much. (−1/−2) lies 0.86 eV above the valence-band top and 5.75 eV below the conduction-band bottom. It isn't known whether the defect can turn positive.", "Counting from the valence-band top, the study from r²SCAN's energies, in the same gap, has (0/−1) not settled; (−1/−2) at 1.43 eV. That study's energy at a charge of −1 isn't plain r²SCAN's, whose self-interaction tends to spread a carrier. The trapped hole's energy is taken from its orbital, as calculated in the same structure without that carrier.", "At a charge of −2, it has 9 F at 2.52 to 2.77 Å, where Bi had 9 F at 2.19 to 2.72 Å, and lies 0.3 Å off the site. At a charge of −1, with one unpaired electron and 64% of the atoms' spin on one Bi and three F, it has 9 F at 2.52 to 2.82 Å, where Bi had 9 F at 2.19 to 2.72 Å.", "With self-interaction taken out, the study in r²SCAN traps a hole 1.43 eV from the valence-band top, at a charge of −1. Methods can differ by half an eV or more on such a carrier, even on one structure."]}, "run_times": {"this_property": ["Our DFT code, HSE06 single point with band energies (18 atoms, 3×3×3 k-mesh, bands at 3 k-points): 64 s on 16 vCPUs (Intel Xeon).", "Our DFT code, r²SCAN single point with band energies (18 atoms, 5×5×5 k-mesh, bands at 4 k-points): 26 s on 4 vCPUs (Intel Xeon).", "Our DFT code, r²SCAN DFPT Γ-point phonons, permittivity and Born charges with their ground state (18 atoms, 32 k-points, further k-points of its own for the field's response): 33 s on 16 vCPUs (AMD EPYC).", "pydefect, finite-size charge corrections, 21 runs: 2 to 4 s each on 4 vCPUs, summing to 59 s.", "Its runs, timed or not, include those on the perfect crystal, and the semilocal search for the defect's structures."]}}